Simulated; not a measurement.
{"material": "amorphous Ge₂₈S₅₂Se₂₀", "family": "infrared chalcogenide glasses", "design": {"base": "S", "second": "Ge", "second_percent": 28, "third": "Se", "third_percent": 20, "fourth": null, "fourth_percent": 0}, "nominal_atomic_percent": {"Ge": 28.0, "S": 52.0, "Se": 20.0}, "method": "One cell of this glass, which learned potentials quenched from the melt and DFT then relaxed. One cell's values scatter about the glass's. The melts were cooled under a load, which was chosen to bring six trial glasses near their measured densities. So fast a quench leaves more disorder than a real glass has, and the composition may really crystallise or unmix. VASP then calculated the cells in r²SCAN+rVV10 at one k-point, without spin. A cell counts as relaxed if no force is over 0.15 eV/Å. A learned potential proposes how the ions follow a strain or a field, and directions in which it slides are pinned. That can leave one cell's modulus a fifth too high. The moduli are Voigt's averages, an upper bound. Neighbours are counted within 0.4 Å of the sum of their covalent radii but not across four-membered rings, and their means are over the atoms. The mean bond length averages each kind of bond's median. The formation energy is from the elements' crystals and molecules, whose runs had their own cutoff and k-meshes, with no correction. The electrons' responses are plain r²SCAN's. The spectrum is of independent electrons on a finer mesh, with the empty bands raised by HSE06's shift. Tauc's line is fitted where α is 100,000 to 400,000 per cm. The index is at 1550 nm, from that spectrum alone. The index leaves out the defects' absorption, below the Tauc gap or under 0.25 eV in r²SCAN. A nearly gapless cell's index can be a fifth from the others'.", "check_against_measurements": {"summary": "Against measurements on chalcogenide films and glasses, this method's mean error, and its root-mean-square error in a change, were: density 3% low and 4% (32 cases, and 1 with no value); Young's modulus 14% low and 20% (32 cases); index 7% high and 11% (18 cases); dielectric constant κ 4% high and 24% (8 cases, and 2 with no value); Tauc gap 22% low and 29% (27 cases). Over amorphous materials of all sorts, they were 1% high and 2% for 50 bond lengths, and 1% high and 13% for 53 coordination numbers. Between like materials the Tauc gap did no better than predicting no change. There were too few cases to judge dielectric constant κ. No formation energy or thermal conductivity was compared.", "properties": {"density": {"bar": "met", "least_change_taken_as_resolved": "10%"}, "Young's modulus": {"bar": "missed, with an error in a change of 20%, against a bar of 13% and 44% for predicting no change", "least_change_taken_as_resolved": "22%"}, "refractive index": {"bar": "missed, with an error in a change of 11%, against a bar of 3.5% and 22% for predicting no change", "least_change_taken_as_resolved": "13%"}, "mean bond length": {"bar": "missed, with an error in a change of 2.7% among films, against a bar of 2% and 22% for predicting no change", "least_change_taken_as_resolved": "4%"}, "mean coordination number": {"bar": "missed, with an error in a change of 13% (15% among films), against a bar of 10% and 69% for predicting no change", "least_change_taken_as_resolved": "17%"}}, "failed": {"Tauc gap, between like materials": "an error in a change of 29%, against a bar of 9% and 24% for predicting no change"}}, "atoms_in_the_cell": {"Ge": 28, "S": 52, "Se": 20}, "density_g_per_cm3": 3.011, "youngs_modulus_gpa": 12.304, "mean_coordination": 2.56, "mean_bond_length_angstrom": 2.259, "formation_energy_ev_per_atom": -0.219, "static_dielectric_constant": 6.05, "refractive_index": 2.127, "tauc_gap_ev": 2.168, "bulk_modulus_gpa": 7.098, "shear_modulus_gpa": 5.08, "electronic_dielectric_constant": 4.567, "hse06_gap_between_levels_at_gamma_ev": 2.552, "failures": [], "structure_from_the_learned_potential": {"cubic_cell_side_angstrom": 14.383, "positions_angstrom": {"Ge": [[10.677, 12.33, 0.329], [13.531, 3.925, 6.688], [11.017, 9.565, 9.473], [11.386, 3.482, 12.26], [3.873, 0.234, 9.366], [3.176, 13.42, 5.972], [12.632, 3.078, 3.11], [12.683, 11.271, 2.888], [11.38, 0.29, 10.882], [7.312, 6.85, 13.826], [8.754, 4.514, 11.701], [1.88, 5.974, 7.405], [2.046, 9.694, 11.609], [6.033, 8.744, 1.848], [5.833, 1.923, 2.934], [5.189, 7.071, 8.212], [8.322, 8.179, 7.672], [12.88, 7.964, 2.188], [5.128, 12.976, 3.317], [10.192, 2.261, 5.665], [7.609, 14.183, 0.828], [9.88, 12.177, 11.418], [2.229, 2.385, 6.89], [13.795, 9.91, 10.357], [4.937, 5.165, 1.275], [4.38, 9.118, 13.266], [12.268, 5.605, 0.638], [5.524, 0.558, 11.846]], "S": [[13.044, 9.071, 5.33], [9.326, 0.671, 7.038], [3.14, 4.808, 14.318], [5.943, 2.669, 12.512], [10.585, 11.044, 2.134], [9.424, 11.123, 13.303], [12.062, 0.798, 8.832], [2.23, 8.62, 13.553], [3.528, 11.413, 2.981], [13.833, 2.358, 1.352], [9.216, 10.871, 9.739], [12.396, 11.018, 5.104], [7.36, 1.957, 1.34], [11.328, 7.642, 0.621], [12.871, 4.966, 12.985], [2.346, 0.954, 5.196], [8.38, 10.144, 6.477], [0.591, 11.376, 11.559], [8.962, 6.666, 12.365], [4.385, 7.23, 1.965], [10.967, 13.976, 7.605], [9.475, 3.221, 13.372], [12.022, 9.016, 11.386], [6.071, 14.357, 9.752], [10.416, 7.751, 8.344], [12.06, 12.611, 11.402], [4.845, 3.926, 3.135], [12.772, 10.582, 8.508], [14.115, 5.701, 7.967], [1.65, 7.83, 6.177], [3.876, 2.213, 8.361], [11.838, 7.874, 4.213], [8.026, 8.217, 1.048], [2.707, 2.829, 0.212], [4.293, 0.411, 2.366], [9.187, 14.289, 11.127], [9.819, 14.366, 0.557], [0.177, 2.219, 7.727], [1.065, 8.465, 10.024], [8.323, 3.265, 4.901], [5.439, 7.246, 12.681], [6.265, 9.633, 3.885], [14.119, 9.781, 2.061], [5.356, 13.23, 5.533], [10.497, 4.209, 10.34], [14.169, 6.222, 1.64], [3.515, 8.035, 5.363], [6.222, 5.388, 7.159], [4.162, 10.324, 11.386], [6.986, 4.904, 0.455], [5.292, 10.36, 0.472], [12.579, 1.619, 12.193]], "Se": [[14.225, 4.243, 4.443], [2.106, 11.718, 4.681], [8.459, 9.367, 4.452], [2.799, 4.431, 5.866], [13.51, 13.34, 2.158], [6.803, 1.628, 5.11], [3.157, 0.267, 11.608], [11.174, 4.076, 6.873], [12.972, 12.834, 14.289], [6.884, 8.056, 9.555], [7.313, 12.538, 2.533], [2.718, 12.892, 8.227], [7.679, 6.586, 6.007], [1.582, 2.518, 2.07], [10.89, 4.262, 2.031], [3.34, 6.089, 9.326], [6.282, 13.324, 13.413], [11.649, 1.18, 4.154], [6.641, 3.846, 10.783], [4.684, 9.005, 6.951]]}}, "structure_relaxed_by_dft": {"cubic_cell_side_angstrom": 14.281, "positions_angstrom": {"Ge": [[10.649, 12.213, 0.33], [13.411, 3.878, 6.606], [10.903, 9.476, 9.387], [11.275, 3.468, 12.14], [3.839, 0.24, 9.296], [3.141, 13.332, 5.9], [12.535, 3.103, 3.041], [12.681, 11.22, 2.904], [11.263, 0.281, 10.843], [7.288, 6.807, 13.757], [8.65, 4.502, 11.574], [1.838, 5.938, 7.386], [2.063, 9.658, 11.482], [5.99, 8.69, 1.887], [5.806, 1.904, 2.938], [5.14, 6.983, 8.175], [8.241, 8.096, 7.598], [12.802, 7.929, 2.19], [5.114, 12.848, 3.293], [10.093, 2.223, 5.575], [7.604, 14.093, 0.86], [9.784, 12.045, 11.355], [2.21, 2.389, 6.814], [13.692, 9.875, 10.25], [4.89, 5.132, 1.294], [4.375, 9.077, 13.177], [12.147, 5.612, 0.592], [5.506, 0.546, 11.78]], "S": [[12.933, 9.013, 5.323], [9.266, 0.599, 6.923], [3.07, 4.763, 14.277], [5.957, 2.635, 12.511], [10.58, 10.932, 2.151], [9.376, 10.97, 13.243], [11.927, 0.865, 8.807], [2.218, 8.585, 13.439], [3.513, 11.284, 2.954], [13.692, 2.398, 1.243], [9.083, 10.764, 9.666], [12.329, 10.976, 5.113], [7.421, 1.96, 1.431], [11.275, 7.684, 0.572], [12.757, 4.971, 12.841], [2.398, 0.994, 5.087], [8.376, 10.074, 6.433], [0.628, 11.36, 11.407], [8.961, 6.625, 12.314], [4.313, 7.202, 1.957], [10.958, 13.897, 7.519], [9.34, 3.149, 13.211], [11.932, 8.958, 11.299], [6.051, 14.279, 9.673], [10.342, 7.647, 8.263], [11.966, 12.493, 11.309], [4.832, 3.908, 3.164], [12.633, 10.546, 8.416], [13.976, 5.62, 7.945], [1.611, 7.812, 6.177], [3.861, 2.223, 8.287], [11.716, 7.839, 4.191], [7.993, 8.151, 1.113], [2.698, 2.754, 0.134], [4.303, 0.381, 2.294], [9.078, 14.164, 11.109], [9.81, 14.258, 0.557], [0.153, 2.14, 7.626], [1.057, 8.419, 9.912], [8.203, 3.263, 4.902], [5.403, 7.179, 12.619], [6.216, 9.573, 3.919], [14.116, 9.7, 2.123], [5.323, 13.088, 5.517], [10.4, 4.182, 10.204], [14.061, 6.165, 1.62], [3.473, 8.018, 5.367], [6.18, 5.318, 7.104], [4.192, 10.28, 11.287], [6.943, 4.852, 0.474], [5.289, 10.312, 0.488], [12.482, 1.615, 12.134]], "Se": [[14.117, 4.262, 4.379], [2.032, 11.68, 4.593], [8.436, 9.267, 4.423], [2.783, 4.447, 5.816], [13.466, 13.28, 2.124], [6.707, 1.617, 5.135], [3.137, 0.254, 11.55], [11.052, 4.047, 6.773], [12.938, 12.707, 14.157], [6.854, 7.933, 9.527], [7.324, 12.433, 2.557], [2.643, 12.825, 8.156], [7.592, 6.545, 5.906], [1.547, 2.203, 1.918], [10.753, 4.247, 1.951], [3.287, 6.025, 9.321], [6.226, 13.228, 13.378], [11.555, 1.172, 4.047], [6.456, 3.921, 10.795], [4.65, 8.959, 6.989]]}}, "run_times": ["melt and quench on a learned NEP in LAMMPS, and an anneal on PET-MAD-S 1.6, 6 runs (100 atoms): 1,096 to 1,545 s each on 4 vCPUs (AMD EPYC).", "r²SCAN+rVV10 relaxation in VASP, 6 runs (100 atoms): 258 to 1,196 s each on 16 vCPUs (AMD EPYC, Intel Xeon).", "r²SCAN response to a field in VASP, 4 runs (100 atoms): 1,238 to 3,113 s each on 16 vCPUs (AMD EPYC, Intel Xeon).", "r²SCAN+rVV10 force constants in VASP, 4 runs (100 atoms): 460 to 1,456 s each on 16 vCPUs (AMD EPYC, Intel Xeon).", "r²SCAN+rVV10 elastic constants in VASP, 6 runs (100 atoms): 775 to 1,374 s each on 16 vCPUs (AMD EPYC, Intel Xeon).", "HSE06 levels in VASP, 4 runs (100 atoms): 206 to 233 s each on 16 vCPUs (AMD EPYC, Intel Xeon).", "r²SCAN optical spectrum in VASP, 4 runs (100 atoms): 501 to 783 s each on 16 vCPUs (AMD EPYC, Intel Xeon)."]}